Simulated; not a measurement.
{"formula": "Sc3RuGa2", "space_group": "P4/mmm", "property": "plasma frequency and Fermi velocity", "method": {"name": "r²SCAN", "program": "The DFT code and BoltzTraP2 26.3.1", "known_error": "In our tests on 28 metals, its plasma frequencies missed the measured ones by 13% in the median and were mostly too high, most of all in the magnets Fe and FeSn, at 1.7 and 2.6 times the measured."}, "notes": ["BoltzTraP2 interpolated the bands from 1155 irreducible k-points. The sums over the Fermi surface are at 300 K, without spin–orbit coupling. The plasma frequency is Drude's, unscreened. All electrons are taken to have one mean free path λ, which isn't calculated. Correlations that make electrons heavier are left out."], "values": {"plasma_frequency_eV": 3.87, "rms_fermi_velocity_1e5_m_per_s": 4.9, "resistivity_times_mean_free_path_1e-16_ohm_m2": 18.4, "lowest_plasma_frequency_eV": 3.83, "highest_plasma_frequency_eV": 3.89, "resistivity_times_mean_free_path_along_best_axis_1e-16_ohm_m2": 18.2, "resistivity_times_mean_free_path_along_worst_axis_1e-16_ohm_m2": 18.7}, "structure": {"cell": {"a": 3.304, "c": 9.819}, "sites": [["Sc", "1a", 0, 0, 0], ["Sc", "2g", 0, 0, 0.3474], ["Ru", "1d", 0.5, 0.5, 0.5], ["Ga", "2h", 0.5, 0.5, 0.1765]], "relaxed_in": "r²SCAN", "starting_structure": "a calculated one from the Open Quantum Materials Database"}, "ground_state": {"method": "r²SCAN", "program": "dft", "energy_above_hull_meV_per_atom": 0, "magnetic_order": "none"}, "notes_on_the_results": {"notes": ["The plasma frequency is 3.89 eV in the ab plane and 3.83 along c, with a root mean square of 3.87. On their own k-mesh, these sums have 0.43 states per eV and atom at the Fermi level.", "The resistivity times λ is 18.2 × 10⁻¹⁶ Ω m² in the ab plane and 18.7 along c, with a harmonic mean of 18.4."]}, "run_times": {"this_property": ["r²SCAN single point with band energies, 5 runs (6 atoms, 392 k-points): from 13 s (bands at 84 k-points) to 23 s (bands at 320 k-points) on 4 vCPUs (AMD EPYC), summing to 96 s.", "r²SCAN single point with band energies, 2 runs (6 atoms, 392 k-points): 10 s (bands at 462 k-points) and 12 s (bands at 1,155 k-points) on 16 vCPUs (AMD EPYC).", "BoltzTraP2, band interpolation and Boltzmann transport, 4 runs (6 atoms, 4 bands): from 9 s (192 irreducible k-points) to 14 s (1,155 irreducible k-points) on 4 vCPUs (AMD EPYC), summing to 44 s.", "Together these used 15 vCPU-minutes."]}}